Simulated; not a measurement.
{"formula": "Ba3Ru2TaO9", "space_group": "P6_3/mmc", "property": "Mössbauer parameters", "of": {"nucleus": "99Ru"}, "method": {"name": "r²SCAN", "program": "dft", "known_error": "In our tests its isomer shifts missed 11 measured ones by 0.06 mm/s on average, of a range of 1.9."}, "notes": ["The parameters are for atoms at rest. Velocities are for the γ ray of 89.4 keV. The coupling is eQVzz, for the excited level's tabulated quadrupole moment Q of +231 mb (Stone, IAEA, INDC(NDS)-0833, 2021).", "The hyperfine field rests on the calculated magnetic order, leaves out its orbital and dipolar parts, which can be as large, and isn't given as a value. In our tests on two oxides, with parallel spins, it was 0.9 and 2.9 times the measured one.", "The isomer shift is against Ru metal, from the density at the nucleus by a straight line that is fitted to the measured shifts of 11 sites. Four of those are complex ions, which we calculated in salts of our own choice. We haven't compared this nucleus's calculated couplings with measured ones.", "Spin–orbit coupling is left out, which can move the gradients at and beside Ta. In our tests it moved some heavy elements' by next to nothing, and Bi's in Bi₂Se₃ by over half.", "The gradients are those of the magnetic state, whose order, uneven filling of the orbitals or slight distortion can give a site a gradient or an asymmetry that the structure's symmetry forbids.", "The gradient at Ru depends on how its open d shell is filled, which spin–orbit coupling, left out here, can change. In our tests on four salts of Fe with nearly degenerate d orbitals, the splittings were mostly 1.6 to 3 times too large.", "The remaining notes are on the crystal's structure and ground state.", "Without a U, r²SCAN can turn an insulating oxide or halide with moments into a metal.", "r²SCAN can give a metal moments that are too large, or that the real one lacks, and can choose the wrong order."], "caution": "The crystal's structure or ground state is in some doubt; see the notes after the results.", "values": {"sites": {"Ru": {"isomer_shift_mm_per_s": -0.41, "quadrupole_coupling_mm_per_s": 1.16, "Vzz_1e21_V_per_m2": 14.9, "asymmetry": 0, "Vzz_axis": "along c", "contact_hyperfine_field_T": null}}}, "structure": {"cell": {"a": 5.753, "c": 14.173}, "sites": [["Ba", "2b", 0, 0, 0.25], ["Ba", "4f", "1/3", "2/3", 0.0945], ["Ru", "4f", "1/3", "2/3", 0.6636], ["Ta", "2a", 0, 0, 0], ["O", "6h", 0.5084, 0.0168, 0.25], ["O", "12k", 0.1639, 0.3278, 0.5802]], "relaxed_in": "r²SCAN", "starting_structure": "a guess, made by putting other elements into another crystal's structure, and relaxing or resizing it with learned potentials"}, "ground_state": {"method": "r²SCAN", "program": "dft", "energy_above_hull_meV_per_atom": 0, "magnetic_order": "ferromagnetic", "kind_of_order_is_decided_in_this_method": false}, "notes_on_the_results": {"notes": ["At Ru the calculation gives a contact hyperfine field of −6.6 T, counted as positive along the crystal's net spin moment.", "By Löwdin's projections, Ru's d orbitals hold 6.43 electrons, and dxy + dx²−y² − (dxz + dyz)/2 − dz² is +0.42, with z along the axis of Vzz. These counts move charge from anions to cations, so they compare only between sites with like neighbours, and to about 0.03 electron. A positive imbalance makes Vzz more positive, but uneven p orbitals, which aren't counted, often outweigh it.", "The remaining notes are on the crystal's structure and ground state.", "The magnetic order is undecided, since the lowest states are too close to rank with confidence.", "The Ru ions lie on a symmetry axis and, by a rough count from the net moment, may have their d level partly filled, and no run started from a Jahn–Teller distortion that alternates from ion to ion. So r²SCAN could have missed a gap that needs such a distortion, or an order of the orbitals or charges."]}, "run_times": {"this_property": ["r²SCAN single point with electric field gradients, 2 runs (30 atoms, spin-polarised): 25 s (147 k-points) and 35 s (324 k-points) on 16 vCPUs (AMD EPYC).", "r²SCAN single point (30 atoms, 324 k-points, spin-polarised): 55 s on 16 vCPUs (AMD EPYC).", "Together these used 31 vCPU-minutes."]}}